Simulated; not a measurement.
{"material": "amorphous Si₅₉Mg₃₃Al₈ oxide", "nominal_atomic_percent": {"Al": 3.04, "Mg": 12.55, "O": 61.98, "Si": 22.43}, "how_its_cells_were_made": "The learned potential PET-MAD-S 1.6 cooled 6 melts of about 100 atoms (starting temperature 3500 to 4200 K) at 77 to 92 K/ps, with its pressure corrected to DFT's, to 45% of their starting temperature, and then to 300 K in a few ps. VASP, in r²SCAN+rVV10 without spin, then relaxed each glass's atoms and volume at 0 K. Springs kept the hot anions from pairing. So fast a quench leaves more disorder than a real glass has, and the composition may really crystallise or unmix.", "cell": "Number 2 of 6. One cell's values scatter about the glass's.", "atoms_in_the_cell": {"Al": 2, "Mg": 13, "O": 62, "Si": 23}, "structure": {"method": "A learned potential's quench, last relaxed in r²SCAN+rVV10 by our DFT code.", "cubic_cell_side_angstrom": 10.854, "positions_angstrom": {"Al": [[3.9, 2.75, 8.08], [7.87, 5.1, 2.84]], "Mg": [[7.48, 2.4, 1.27], [5.17, 5.19, 8.13], [1.68, 4.76, 7.13], [10.78, 10.21, 7.67], [4.63, 3.81, 5.69], [5.07, 6.59, 10.54], [1.67, 10.71, 2.0], [0.25, 4.96, 10.39], [9.57, 1.37, 9.77], [3.73, 8.77, 1.51], [7.81, 10.74, 3.74], [6.5, 8.12, 2.99], [8.39, 9.57, 9.17]], "O": [[10.15, 2.44, 4.4], [1.86, 8.49, 1.71], [0.96, 9.11, 6.1], [1.31, 10.62, 3.83], [10.6, 6.83, 0.92], [9.16, 5.74, 10.03], [3.97, 6.42, 8.94], [6.02, 5.21, 6.4], [8.99, 3.7, 2.23], [8.67, 10.73, 10.82], [8.18, 0.29, 5.58], [5.75, 3.26, 4.32], [2.52, 7.73, 4.53], [10.52, 9.5, 1.38], [8.91, 7.88, 5.42], [4.27, 5.77, 4.69], [0.29, 6.56, 5.55], [0.42, 0.71, 6.15], [3.68, 10.64, 1.94], [9.74, 8.6, 7.98], [4.53, 7.58, 2.78], [0.98, 3.32, 6.24], [5.65, 1.66, 2.15], [1.66, 4.04, 0.95], [2.47, 5.75, 2.79], [0.22, 2.01, 2.09], [4.39, 1.91, 6.62], [5.96, 10.08, 3.23], [5.51, 10.38, 6.12], [8.48, 6.38, 7.53], [6.58, 6.1, 9.4], [1.34, 5.68, 8.97], [2.57, 2.16, 8.96], [6.99, 1.72, 7.62], [7.87, 4.04, 8.42], [9.4, 2.36, 6.85], [3.31, 10.62, 9.65], [4.25, 0.94, 4.22], [6.74, 6.29, 3.89], [9.01, 0.26, 8.16], [7.65, 2.23, 10.2], [4.58, 8.51, 10.66], [8.61, 8.28, 10.8], [5.39, 3.26, 8.94], [0.64, 0.29, 9.22], [7.95, 6.34, 1.54], [8.58, 1.24, 2.57], [3.92, 5.46, 0.62], [2.89, 10.68, 6.1], [9.19, 5.58, 3.97], [3.82, 3.51, 2.42], [10.7, 2.95, 10.45], [1.85, 1.28, 0.43], [8.12, 9.2, 2.38], [5.63, 7.78, 5.74], [7.28, 8.77, 7.47], [4.71, 8.96, 8.08], [2.31, 8.33, 9.18], [10.62, 7.78, 3.37], [2.3, 6.87, 6.98], [6.51, 4.07, 2.0], [3.56, 4.26, 7.29]], "Si": [[5.75, 8.96, 6.84], [0.35, 8.08, 1.9], [10.71, 2.29, 5.9], [9.89, 6.87, 4.52], [2.07, 0.83, 9.67], [0.9, 2.59, 0.75], [6.95, 2.77, 8.86], [3.04, 4.71, 1.66], [2.46, 6.8, 8.64], [8.33, 1.11, 6.92], [8.67, 7.9, 7.03], [4.88, 0.34, 2.84], [9.67, 2.38, 2.89], [4.3, 0.56, 5.78], [1.51, 7.61, 5.77], [9.0, 6.78, 0.45], [5.8, 6.23, 5.21], [7.98, 5.58, 8.83], [5.39, 3.2, 2.79], [8.91, 9.58, 1.04], [3.46, 6.74, 3.63], [1.46, 10.55, 5.36], [3.77, 9.09, 9.39]]}}, "density": {"method": "The volume that VASP's r²SCAN+rVV10 gave after the learned potential's quench.", "known_error": "It was 4% from the measured density (root mean square) in 45 oxide glasses and dense films.", "g_per_cm3": 2.61}, "thermal_conductivity": {"method": "Calculated by the harmonic theory of Allen and Feldman, in r²SCAN+rVV10 without spin, by our plane-wave PAW DFT code. That relaxed the cell's atoms again at its volume, to 0.003 eV/Å, and found its force constants by perturbation theory, at 500 eV and Γ. They were interpolated to 4×4×4 wavevectors, with the long-ranged forces of the Born charges. A mode's diffusivity sums its couplings to the others by the heat flux, and we gave that sum's delta function a Gaussian's standard deviation of 1.4 meV, which is four spacings of the lower half of the modes. The modes have Bose–Einstein statistics, and the structure is frozen at every temperature. Anharmonicity, the long free paths of sound waves, any electrons' heat and a film's interfaces are left out.", "known_error": "It usually reads low, and it failed its check on films. For about 55 bulk oxide glasses at room temperature, it gave a median 0.8 of the measured value, and 0.65 to 1.1 for eight in ten. About a quarter of those were measured as diffusivities, which we multiplied by our own heat capacities. For 19 oxide and nitride films the median was 0.8 too, but that range was 0.5 to 1.6, and it predicted the changes between one laboratory's films no better than assuming none. In–Zn and In–Ga–Zn oxides read 0.45 to 0.75, and no oxide of Hf or Zr could be checked. Other temperatures are nearly unchecked, and the cold values can be much lower still, as Si₃N₄'s was at 100 K.", "at_300_k_w_per_m_k": 1.02, "along_x_y_and_z_at_300_k_w_per_m_k": [0.966, 1.01, 1.08], "by_temperature_w_per_m_k": {"100 K": 0.479, "150 K": 0.693, "200 K": 0.842, "250 K": 0.946, "300 K": 1.02, "400 K": 1.12, "500 K": 1.18, "600 K": 1.22}}, "dielectric_response": {"method": "Perturbation theory in r²SCAN+rVV10 by our DFT code, on a shifted 2×2×2 mesh, with the ions' part from the harmonic modes at Γ. One soft mode can dominate that part in a cell.", "known_error": "These weren't themselves checked against measurements. In 356 oxide cells both constants were a median 2% above those of a method in VASP, whose static constant erred by about 25% against measured oxides. That one was 1.6 to 1.8 times too high for five of nine films with much La or Zr, and only 0.4 to 0.6 of the four highest measured constants, those of Nb₂O₅, SrTa₂O₆, LaLuO₃ and a bismuth borate.", "electronic_dielectric_constant": 2.43, "static_dielectric_constant": 5.93, "mean_born_charges_e": {"Al": 2.81, "Mg": 2.02, "O": -1.67, "Si": 3.12}}, "run_times": ["r²SCAN+rVV10 relaxation, perturbation theory with a field and Allen–Feldman sums in our DFT code (100 atoms): 448 s on 16 vCPUs (AMD EPYC)."]}